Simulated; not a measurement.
{"material": "amorphous Si₈₂H₁₃C₅ at 2.339 g/cm³", "family": "covalent amorphous films", "design": {"base": "Si", "second": "C", "second_percent": 5, "third": "H", "third_percent": 13, "fourth": null, "fourth_percent": 0, "packing": 102}, "nominal_atomic_percent": {"C": 5.0, "H": 13.0, "Si": 82.0}, "method": "One cell of this glass, which learned potentials quenched from the melt and DFT then relaxed. One cell's values scatter about the glass's. Springs hindered gas molecules from forming while it was hot, and where there is Si they also hinder any O from bonding to C or H. The density is an input. So fast a quench leaves far more dangling bonds than a real film has, and the composition may really crystallise or unmix. VASP then calculated the cells in r²SCAN+rVV10 at one k-point, without spin. A cell counts as relaxed if no force is over 0.15 eV/Å. A learned potential proposes how the ions follow a strain or a field, and directions in which it slides are pinned. That can leave one cell's modulus a fifth too high. The moduli are Voigt's averages, an upper bound. Neighbours are counted within 0.4 Å of the sum of their covalent radii but not across four-membered rings, and their means are over the atoms other than hydrogen. The mean bond length averages each kind of bond's median, and leaves out bonds to hydrogen. The formation energy is from the elements' crystals and molecules, whose runs had their own cutoff and k-meshes, with no correction. The electrons' responses are plain r²SCAN's. The spectrum is of independent electrons on a finer mesh, with the empty bands raised by HSE06's shift. The index is at 633 nm, from ε∞ in a finite field, with that spectrum's dispersion. A defect's absorption can pull a cell's index below √ε∞.", "check_against_measurements": {"summary": "Against measurements on deposited films, at their measured densities, this method's mean error, and its root-mean-square error in a change, were: Young's modulus 15% high and 31% (9 cases, and 4 with no value); index 31% high and 76% (10 cases, and 7 with no value); dielectric constant κ 4% low and 23% (13 cases, and 1 with no value). Over amorphous materials of all sorts, they were 1% high and 2% for 50 bond lengths, and 1% high and 13% for 53 coordination numbers. The index did no better than predicting no change. No formation energy or thermal conductivity was compared.", "properties": {"Young's modulus": {"bar": "missed, with an error in a change of 31%, against a bar of 22% and 143% for predicting no change", "least_change_taken_as_resolved": "37%"}, "dielectric constant κ": {"bar": "missed, with an error in a change of 23%, against a bar of 15% and 40% for predicting no change", "least_change_taken_as_resolved": "27%"}, "mean bond length": {"bar": "missed, with an error in a change of 2.7% among films, against a bar of 2% and 22% for predicting no change", "least_change_taken_as_resolved": "4%"}, "mean coordination number": {"bar": "missed, with an error in a change of 13% (15% among films), against a bar of 10% and 69% for predicting no change", "least_change_taken_as_resolved": "17%"}}, "failed": {"refractive index": "an error in a change of 76%, against a bar of 3.5% and 18% for predicting no change"}}, "atoms_in_the_cell": {"C": 6, "H": 14, "Si": 89}, "density_g_per_cm3": 2.339, "youngs_modulus_gpa": 107.277, "mean_coordination": 4.042, "mean_bond_length_angstrom": 2.309, "formation_energy_ev_per_atom": 0.233, "pressure_gpa": 3.187, "bulk_modulus_gpa": 79.578, "shear_modulus_gpa": 42.059, "failures": [], "structure_from_the_learned_potential": {"cubic_cell_side_angstrom": 12.244, "positions_angstrom": {"C": [[1.166, 2.927, 9.485], [0.746, 2.163, 10.678], [7.634, 1.908, 0.74], [10.567, 0.868, 0.209], [1.318, 1.127, 11.374], [12.157, 10.634, 0.442]], "H": [[8.323, 1.688, 12.181], [6.956, 2.677, 0.377], [10.642, 1.269, 1.214], [11.141, 9.122, 2.586], [10.416, 0.332, 2.934], [10.226, 1.669, 11.802], [11.96, 2.396, 10.959], [0.183, 0.794, 1.879], [11.721, 10.819, 1.424], [11.478, 3.125, 0.444], [9.013, 2.201, 3.754], [11.455, 9.968, 12.172], [9.779, 0.109, 0.218], [8.215, 2.309, 1.57]], "Si": [[7.267, 6.42, 8.301], [3.542, 6.955, 1.568], [6.341, 8.561, 3.589], [2.977, 10.422, 11.264], [9.466, 9.881, 7.12], [5.679, 7.691, 11.225], [8.375, 2.967, 9.896], [5.373, 7.991, 8.842], [0.865, 11.86, 8.206], [11.551, 3.381, 4.738], [9.483, 11.651, 3.621], [2.523, 10.136, 2.791], [0.225, 4.422, 6.549], [9.704, 9.527, 2.635], [8.535, 9.035, 0.693], [4.087, 0.903, 4.676], [4.081, 3.198, 1.061], [9.198, 6.095, 7.063], [2.253, 4.977, 3.861], [12.077, 0.014, 11.758], [3.276, 9.025, 5.775], [8.417, 4.757, 5.285], [11.246, 11.998, 9.597], [1.487, 9.678, 0.723], [3.709, 5.087, 7.726], [9.543, 8.389, 10.926], [2.049, 6.428, 8.671], [7.173, 0.769, 7.316], [9.42, 2.749, 5.077], [11.846, 3.468, 8.541], [1.274, 1.334, 2.71], [10.23, 1.831, 8.861], [2.138, 1.633, 8.374], [4.512, 9.003, 2.055], [3.158, 0.093, 2.69], [0.673, 1.483, 4.889], [10.83, 5.649, 8.743], [5.739, 3.999, 2.545], [12.125, 7.9, 5.346], [1.275, 9.742, 4.846], [7.643, 11.195, 10.053], [7.348, 10.695, 6.771], [1.885, 7.613, 10.739], [3.918, 4.222, 11.207], [2.475, 10.333, 8.989], [9.361, 1.261, 6.785], [7.12, 10.74, 12.22], [2.44, 4.235, 6.016], [4.314, 1.233, 9.361], [10.294, 11.59, 5.838], [10.549, 6.277, 11.005], [4.351, 11.448, 8.127], [4.825, 3.582, 9.158], [5.046, 9.738, 12.122], [9.827, 7.984, 5.879], [3.81, 6.487, 11.589], [6.984, 4.108, 8.429], [2.596, 2.004, 6.076], [8.615, 4.899, 11.525], [6.351, 4.266, 6.138], [6.828, 7.437, 1.164], [4.369, 11.124, 5.797], [5.517, 2.111, 6.32], [1.802, 4.564, 10.287], [7.223, 0.084, 3.426], [11.217, 4.954, 3.02], [7.763, 6.895, 10.52], [6.161, 2.083, 4.052], [4.391, 0.906, 0.932], [0.008, 4.189, 1.106], [6.854, 1.108, 9.632], [0.455, 5.91, 11.866], [9.71, 10.242, 9.416], [8.634, 7.922, 3.881], [6.36, 10.613, 4.712], [0.538, 6.569, 3.534], [0.195, 6.612, 7.325], [7.55, 5.203, 1.462], [0.349, 11.654, 5.902], [5.415, 6.311, 6.782], [4.79, 7.44, 4.873], [6.658, 0.38, 1.2], [4.341, 5.723, 3.363], [3.195, 8.371, 8.03], [6.17, 10.118, 8.622], [8.999, 5.705, 3.224], [1.971, 3.447, 2.105], [1.24, 7.399, 1.417], [3.085, 0.512, 11.287]]}}, "structure_relaxed_by_dft": {"cubic_cell_side_angstrom": 12.244, "positions_angstrom": {"C": [[1.194, 2.984, 9.483], [0.763, 2.218, 10.694], [7.585, 1.858, 0.742], [10.504, 0.857, 0.16], [1.321, 1.163, 11.366], [12.124, 10.647, 0.383]], "H": [[8.265, 1.62, 12.177], [6.91, 2.635, 0.378], [10.491, 1.175, 1.201], [11.182, 9.148, 2.566], [10.436, 0.353, 2.966], [10.19, 1.703, 11.788], [11.97, 2.454, 10.958], [12.137, 1.14, 2.063], [11.852, 10.862, 1.425], [11.506, 3.09, 0.509], [8.984, 2.165, 3.834], [11.276, 10.084, 12.209], [9.739, 0.072, 0.046], [8.174, 2.258, 1.574]], "Si": [[7.308, 6.497, 8.31], [3.563, 6.932, 1.602], [6.384, 8.494, 3.482], [3.024, 10.445, 11.207], [9.485, 9.912, 7.142], [5.752, 7.638, 11.382], [8.385, 2.948, 9.923], [5.277, 7.898, 8.905], [0.9, 11.904, 8.195], [11.614, 3.339, 4.772], [9.501, 11.662, 3.649], [2.349, 10.029, 2.641], [0.26, 4.428, 6.555], [9.74, 9.531, 2.671], [8.524, 8.996, 0.752], [3.935, 0.713, 4.385], [4.082, 3.18, 1.078], [9.255, 6.09, 7.09], [2.298, 5.038, 3.887], [12.057, 0.05, 11.737], [3.254, 9.01, 5.646], [8.483, 4.751, 5.337], [11.254, 12.014, 9.571], [1.41, 9.574, 0.495], [3.748, 5.141, 7.734], [9.562, 8.41, 10.984], [2.081, 6.473, 8.671], [7.106, 0.772, 7.258], [9.471, 2.729, 5.125], [11.852, 3.494, 8.54], [1.179, 1.422, 2.732], [10.237, 1.855, 8.871], [2.178, 1.697, 8.358], [4.417, 9.035, 2.107], [2.885, 12.232, 2.456], [0.872, 1.531, 4.988], [10.859, 5.658, 8.779], [5.763, 3.951, 2.542], [12.128, 7.934, 5.371], [1.232, 9.758, 4.77], [7.594, 11.138, 10.033], [7.341, 10.672, 6.743], [1.827, 7.529, 10.814], [3.94, 4.227, 11.234], [2.493, 10.333, 8.934], [9.338, 1.249, 6.831], [7.096, 10.688, 12.218], [2.479, 4.259, 6.022], [4.371, 1.243, 9.354], [10.338, 11.623, 5.857], [10.519, 6.279, 11.026], [4.39, 11.444, 8.075], [4.85, 3.621, 9.167], [5.021, 9.681, 12.155], [9.853, 7.999, 5.929], [3.846, 6.488, 11.634], [7.017, 4.205, 8.549], [2.94, 2.054, 6.115], [8.585, 4.924, 11.54], [6.439, 4.315, 6.283], [6.834, 7.394, 1.3], [4.365, 11.098, 5.732], [5.498, 2.194, 6.212], [1.847, 4.587, 10.29], [7.217, 0.032, 3.437], [11.27, 4.943, 3.067], [7.769, 6.962, 10.525], [5.953, 1.931, 3.949], [4.348, 0.876, 0.919], [0.051, 4.169, 1.134], [6.891, 1.082, 9.582], [0.41, 5.89, 11.87], [9.711, 10.254, 9.442], [8.672, 7.942, 3.954], [6.375, 10.525, 4.679], [0.56, 6.592, 3.57], [0.213, 6.623, 7.334], [7.606, 5.19, 1.521], [0.407, 11.687, 5.892], [5.442, 6.393, 6.764], [4.832, 7.453, 4.806], [6.622, 0.31, 1.207], [4.409, 5.691, 3.37], [3.202, 8.398, 7.905], [6.158, 10.022, 8.578], [9.045, 5.716, 3.282], [2.017, 3.484, 2.158], [1.242, 7.352, 1.428], [3.1, 0.542, 11.242]]}}, "run_times": ["melt and quenches on learned NEPs in LAMMPS, and an anneal on PET-MAD-S 1.6, 6 runs (107 to 110 atoms): 2,586 to 2,745 s each on 4 vCPUs (Intel Xeon).", "r²SCAN+rVV10 relaxation in VASP, 6 runs (107 to 110 atoms): 412 to 1,382 s each on 16 vCPUs (AMD EPYC).", "r²SCAN response to a field in VASP, 3 runs (108 to 110 atoms): 2,146 to 4,926 s each on 16 vCPUs (AMD EPYC).", "r²SCAN+rVV10 force constants in VASP, 3 runs (108 to 110 atoms): 505 to 792 s each on 16 vCPUs (AMD EPYC, Intel Xeon).", "r²SCAN+rVV10 elastic constants in VASP, 6 runs (107 to 110 atoms): 598 to 3,311 s each on 16 vCPUs (AMD EPYC, Intel Xeon).", "HSE06 levels in VASP, 4 runs (107 to 110 atoms): 100 to 308 s each on 16 vCPUs (AMD EPYC).", "r²SCAN optical spectrum in VASP, 4 runs (107 to 110 atoms): 322 to 884 s each on 16 vCPUs (AMD EPYC, Intel Xeon).", "r²SCAN response to a field in VASP, with no result: 61 s on 16 vCPUs (Intel Xeon)."]}